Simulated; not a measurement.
{"formula": "SrV(PO4)2", "space_group": "C2/m", "property": "infrared spectrum", "method": {"name": "r²SCAN+U (U = 1 eV on V), from the harmonic vibrations at Γ and the Born charges, with those charges from Berry phases, and with the electronic permittivity in HSE06", "program": "dft", "known_error": "In our tests of r²SCAN on 200 measured infrared and Raman lines of 41 crystals, half of the frequencies were within 1.6% and nine in ten within 7%, soft ones worst, but no intensity was compared with a measurement; none of those tests was on a magnet."}, "notes": ["In our tests HSE06's electronic permittivity was 5% below the measured one in MnO, and 7 to 25% below PBEsol+U's in four oxides.", "By symmetry, the optical modes are 9Ag + 6Bg, seen in Raman spectra alone; and 7Au + 11Bu, seen in infrared spectra alone.", "Only a few kinds of bond are examined in naming a mode's motion, so it may also stretch others.", "The magnetic order has less symmetry than the atoms, and the modes are averaged over its domains, so any splitting that it causes is left out.", "The lines are at their harmonic, transverse frequencies. Stability away from Γ wasn't calculated. Intensities are areas, averaged over directions and for a mole of the formula as it's written. A relative one has the largest as 100, and is null where symmetry forbids the line. Brackets give the direction of the field that is absorbed. Only the main shares of the kinetic energy are given.", "The remaining notes are on the crystal's structure and ground state.", "r²SCAN+U can choose the wrong magnetic order, or give one to a crystal that really has none.", "A U can give moments to a compound with one d electron that really has none, as it does the metal SrVO₃, and VO₂, whose ions really pair."], "caution": "Some of these results are doubtful; see the notes after them.", "values": {"infrared_active_lines": 18, "strongest_line_cm-1": 919, "its_intensity_km_per_mol": 3704, "total_intensity_km_per_mol": 14045, "highest_polar_longitudinal_frequency_cm-1": 1197, "lines": [{"frequency_cm-1": 42, "symmetry": "Au (∥ b)", "relative_intensity": 3, "raman_active": false, "kinetic_energy": "Sr 54%, O 39%"}, {"frequency_cm-1": 98, "symmetry": "Bu (⊥ b)", "relative_intensity": 1, "raman_active": false, "kinetic_energy": "Sr 72%"}, {"frequency_cm-1": 121, "symmetry": "Bg", "relative_intensity": null, "raman_active": true, "kinetic_energy": "O 100%", "motion": "turns PO₄ groups"}, {"frequency_cm-1": 151, "symmetry": "Au (∥ b)", "relative_intensity": 0, "raman_active": false, "kinetic_energy": "O 69%, Sr 18%", "motion": "turns PO₄ groups"}, {"frequency_cm-1": 159, "symmetry": "Ag", "relative_intensity": null, "raman_active": true, "kinetic_energy": "O 73%, P 27%", "motion": "shifts PO₄ groups"}, {"frequency_cm-1": 163, "symmetry": "Bu (⊥ b)", "relative_intensity": 6, "raman_active": false, "kinetic_energy": "Sr 55%, O 36%"}, {"frequency_cm-1": 205, "symmetry": "Bg", "relative_intensity": null, "raman_active": true, "kinetic_energy": "O 74%, P 26%", "motion": "shifts PO₄ groups"}, {"frequency_cm-1": 221, "symmetry": "Bu (⊥ b)", "relative_intensity": 2, "raman_active": false, "kinetic_energy": "O 68%, Sr 18%", "motion": "turns PO₄ groups"}, {"frequency_cm-1": 231, "symmetry": "Ag", "relative_intensity": null, "raman_active": true, "kinetic_energy": "O 78%, P 22%", "motion": "shifts PO₄ groups"}, {"frequency_cm-1": 259, "symmetry": "Au (∥ b)", "relative_intensity": 4, "raman_active": false, "kinetic_energy": "O 97%", "motion": "turns PO₄ groups"}, {"frequency_cm-1": 270, "symmetry": "Bg", "relative_intensity": null, "raman_active": true, "kinetic_energy": "O 100%", "motion": "turns PO₄ groups"}, {"frequency_cm-1": 303, "symmetry": "Bu (⊥ b)", "relative_intensity": 43, "raman_active": false, "kinetic_energy": "V 66%, O 25%"}, {"frequency_cm-1": 315, "symmetry": "Au (∥ b)", "relative_intensity": 33, "raman_active": false, "kinetic_energy": "V 56%, O 43%"}, {"frequency_cm-1": 371, "symmetry": "Ag", "relative_intensity": null, "raman_active": true, "kinetic_energy": "O 82%, P 18%"}, {"frequency_cm-1": 403, "symmetry": "Bu (⊥ b)", "relative_intensity": 3, "raman_active": false, "kinetic_energy": "O 96%", "motion": "bends PO₄ groups"}, {"frequency_cm-1": 431, "symmetry": "Ag", "relative_intensity": null, "raman_active": true, "kinetic_energy": "O 98%", "motion": "bends PO₄ groups"}, {"frequency_cm-1": 433, "symmetry": "Au (∥ b)", "relative_intensity": 5, "raman_active": false, "kinetic_energy": "O 96%", "motion": "bends PO₄ groups"}, {"frequency_cm-1": 470, "symmetry": "Bg", "relative_intensity": null, "raman_active": true, "kinetic_energy": "O 100%", "motion": "bends PO₄ groups"}, {"frequency_cm-1": 481, "symmetry": "Bu (⊥ b)", "relative_intensity": 24, "raman_active": false, "kinetic_energy": "V 61%, O 38%", "motion": "stretches V–O"}, {"frequency_cm-1": 509, "symmetry": "Bu (⊥ b)", "relative_intensity": 8, "raman_active": false, "kinetic_energy": "O 68%, P 31%", "motion": "bends PO₄ groups"}, {"frequency_cm-1": 518, "symmetry": "Ag", "relative_intensity": null, "raman_active": true, "kinetic_energy": "O 67%, P 33%", "motion": "bends PO₄ groups"}, {"frequency_cm-1": 565, "symmetry": "Bg", "relative_intensity": null, "raman_active": true, "kinetic_energy": "O 63%, P 37%", "motion": "bends PO₄ groups"}, {"frequency_cm-1": 584, "symmetry": "Au (∥ b)", "relative_intensity": 0, "raman_active": false, "kinetic_energy": "O 58%, P 32%", "motion": "bends PO₄ groups"}, {"frequency_cm-1": 651, "symmetry": "Ag", "relative_intensity": null, "raman_active": true, "kinetic_energy": "O 76%, P 24%", "motion": "bends PO₄ groups"}, {"frequency_cm-1": 666, "symmetry": "Bu (⊥ b)", "relative_intensity": 9, "raman_active": false, "kinetic_energy": "O 58%, P 29%", "motion": "bends PO₄ groups"}, {"frequency_cm-1": 915, "symmetry": "Ag", "relative_intensity": null, "raman_active": true, "kinetic_energy": "O 69%, P 31%", "motion": "stretches P–O antisymmetrically"}, {"frequency_cm-1": 919, "symmetry": "Bu (⊥ b)", "relative_intensity": 100, "raman_active": false, "kinetic_energy": "O 65%, P 34%", "motion": "stretches P–O antisymmetrically"}, {"frequency_cm-1": 965, "symmetry": "Au (∥ b)", "relative_intensity": 86, "raman_active": false, "kinetic_energy": "O 60%, P 40%", "motion": "stretches P–O antisymmetrically"}, {"frequency_cm-1": 986, "symmetry": "Bg", "relative_intensity": null, "raman_active": true, "kinetic_energy": "O 64%, P 36%", "motion": "stretches P–O antisymmetrically"}, {"frequency_cm-1": 1000, "symmetry": "Bu (⊥ b)", "relative_intensity": 11, "raman_active": false, "kinetic_energy": "O 95%", "motion": "stretches P–O symmetrically"}, {"frequency_cm-1": 1027, "symmetry": "Ag", "relative_intensity": null, "raman_active": true, "kinetic_energy": "O 100%", "motion": "stretches P–O symmetrically"}, {"frequency_cm-1": 1108, "symmetry": "Bu (⊥ b)", "relative_intensity": 41, "raman_active": false, "kinetic_energy": "O 60%, P 40%", "motion": "stretches P–O antisymmetrically"}, {"frequency_cm-1": 1184, "symmetry": "Ag", "relative_intensity": null, "raman_active": true, "kinetic_energy": "O 58%, P 42%", "motion": "stretches P–O antisymmetrically"}]}, "structure": {"cell": {"a": 7.96, "b": 5.2, "c": 7.368, "beta": 94.61}, "sites": [["Sr", "2a", 0, 0, 0], ["V", "2c", 0, 0, 0.5], ["P", "4i", 0.3688, 0, 0.7158], ["O", "4i", 0.2277, 0, 0.5579], ["O", "4i", 0.3055, 0, 0.903], ["O", "8j", 0.0242, 0.2558, 0.3071]], "relaxed_in": "r²SCAN+U (U = 1 eV on V)", "starting_structure": "a calculated one from the Open Quantum Materials Database"}, "ground_state": {"method": "r²SCAN+U", "program": "dft", "energy_above_hull_meV_per_atom": 0, "magnetic_order": "antiferromagnetic"}, "notes_on_the_results": {"notes": ["The second strongest line, at 965 cm⁻¹, is 86% as strong as the strongest, so a small error could make them change places.", "The Born charges, as means over directions and each element's atoms, are 2.65 for Sr, 5.23 for V, 4.30 for P and −2.06 for O. A line's dipole needn't follow from the mean Born charges, since their principal values run from 2.31 to 3.32 for Sr, from 3.79 to 6.69 for V, from 3.28 to 4.88 for P and from −4.72 to −0.93 for O."]}, "run_times": {"this_property": ["r²SCAN+U finite-difference Γ-point phonons with their ground state (24 atoms, 54 k-points, spin-polarised): 14 min on 16 vCPUs (Intel Xeon).", "r²SCAN+U single point with Berry-phase polarisation, 37 runs (24 atoms, 96 k-points, spin-polarised): 18 to 74 s each on 16 vCPUs, summing to 27 min.", "HSE06 single point (24 atoms, 16 k-points, spin-polarised): 4.4 min on 16 vCPUs (Intel Xeon).", "HSE06 DFPT permittivity and Born charges with their ground state (24 atoms, 16 k-points, further k-points of its own for the field's response, spin-polarised): 5.2 min on 32 vCPUs (AMD EPYC).", "Together these used 15 vCPU-hours."]}}